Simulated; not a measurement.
{"formula": "BaSrRu2Si2", "space_group": "P4mm", "property": "Bader charges", "method": {"name": "r²SCAN+rVV10, with Bader's analysis of the density", "program": "our DFT code", "known_error": "In our tests on over 100 crystals, our DFT code's and VASP's mean charges of an element differed by 0.01 e in the median, and by about 0.3 e at most, in perchlorates, where our DFT code's match a calculation with all the electrons."}, "notes": ["A Bader charge is not an oxidation state: in a salt it's usually smaller, and in an alloy it also counts how the atoms share the space.", "Our own script averages the atoms' charges, and gives any maximum of the density on a bond between two like atoms of a non-metal or metalloid to those atoms.", "Electrons between the atoms, as in an electride, count as an atom's unless the density has a maximum there."], "values": {"mean_charges_e": {"Ba": 1.12, "Sr": 1.19, "Ru": -1.06, "Si": -0.1}, "mean_basin_volumes_Å3": {"Ba": 35.5, "Sr": 29.5, "Ru": 20.7, "Si": 27.2}}, "structure": {"cell": {"a": 4.26, "c": 8.863}, "sites": [["Ba", "1a", 0, 0, 0], ["Sr", "1b", 0.5, 0.5, 0.4257], ["Ru", "2c", 0.5, 0, 0.6994], ["Si", "1a", 0, 0, 0.5844], ["Si", "1b", 0.5, 0.5, 0.8166]], "relaxed_in": "r²SCAN+rVV10", "starting_structure": "a calculated one from the Open Quantum Materials Database"}, "ground_state": {"method": "r²SCAN+rVV10", "program": "our DFT code", "energy_above_hull_meV_per_atom": 2, "magnetic_order": "none"}, "run_times": {"this_property": ["Our DFT code, r²SCAN+rVV10 single point with Bader charges (6 atoms, 512 k-points): 29 s on 4 vCPUs (AMD EPYC)."]}}